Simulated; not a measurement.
{"formula": "LiPd2Sn2", "space_group": "P-3m1", "property": "Mössbauer parameters", "of": {"nucleus": "119Sn"}, "method": {"name": "r²SCAN", "program": "dft", "known_error": "In our tests its isomer shifts missed 27 measured ones by 0.12 mm/s on average, and its splittings were typically a quarter off, and too large for tin(II)."}, "notes": ["The parameters are for atoms at rest. Velocities are for the γ ray of 23.87 keV. The splitting has the sign of eQVzz, for the excited level's tabulated quadrupole moment Q of −132 mb (Stone, IAEA, INDC(NDS)-0833, 2021).", "The isomer shift is against CaSnO₃ or SnO₂, from the density at the nucleus by a straight line that is fitted to the measured shifts of 27 sites. How well it ranks similar crystals hasn't been tested.", "Spin–orbit coupling is left out, which can move the gradients at and beside Sn. In our tests it moved some heavy elements' by next to nothing, and Bi's in Bi₂Se₃ by over half."], "values": {"sites": {"Sn": {"isomer_shift_mm_per_s": 1.79, "quadrupole_splitting_mm_per_s": 1.12, "Vzz_1e21_V_per_m2": -13.5, "asymmetry": 0, "Vzz_axis": "along c (towards a neighbouring Pd)"}}}, "structure": {"cell": {"a": 4.495, "c": 5.378}, "sites": [["Li", "1a", 0, 0, 0], ["Pd", "2d", "1/3", "2/3", 0.1634], ["Sn", "2d", "1/3", "2/3", 0.6661]], "relaxed_in": "r²SCAN", "starting_structure": "a calculated one from the Open Quantum Materials Database"}, "ground_state": {"method": "r²SCAN", "program": "dft", "energy_above_hull_meV_per_atom": 0, "magnetic_order": "none"}, "notes_on_the_results": {"notes": ["By Löwdin's projections, Sn's valence shell holds 1.42 s and 2.75 p electrons, of which the p orbital along the axis of Vzz holds 1.02 electrons, and the two across it 0.87 each on average. These counts move charge from anions to cations, so they compare only between sites with like neighbours, and to about 0.03 electron. In our tests an imbalance of under 0.2 electron followed the gradient poorly. In a few test crystals an s electron was worth about +3.6 mm/s of shift, and a p electron −0.4."]}, "run_times": {"this_property": ["r²SCAN single point with electric field gradients (5 atoms, 4,500 k-points): 11 s on 16 vCPUs (Intel Xeon).", "r²SCAN single point with electric field gradients (5 atoms, 2,304 k-points): 9 s on 4 vCPUs (AMD EPYC).", "r²SCAN single point (5 atoms, 972 k-points): 7 s on 4 vCPUs (AMD EPYC).", "Together these used 4.0 vCPU-minutes."]}}